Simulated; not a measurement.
{"formula": "SiTe", "space_group": "Cmc2_1", "property": "refractive index and optical absorption", "method": {"name": "r²SCAN+rVV10 by independent particles, moved to HSE06's gap, without excitons, local fields, phonons or spin–orbit coupling", "program": "dft", "known_error": "In our tests on 54 crystals with direct gaps over 1.2 eV, it missed the refractive index measured below the gap by 3% on average, while Abbe numbers were about a quarter too high, and absorption near the edge was often only half the measured."}, "notes": ["Local fields would lower the index and the absorption most for light polarised perpendicular to its layers. In our tests on four layered semiconductors, that index less the one within the layers was 0.2 to 0.6 too high, so a large birefringence may be half the real one, and a small one many times too small or of the wrong sign. If p, d or f levels of Te form a band edge, spin–orbit coupling mixes them, which can brighten a weak or forbidden transition, though not one that parity forbids, and can shrink the spread between polarisations.", "Coordinates of k are in the reciprocal axes of the conventional cell.", "The remaining notes are on the crystal's structure and ground state.", "Without spin–orbit coupling, a narrow gap in r²SCAN+rVV10 of a compound of Sb, Te, Hg or Tl can be too wide as well as too narrow."], "values": {"refractive_index_at_long_wavelengths": 3.26, "electronic_permittivity": 10.7, "refractive_index_at_589_nm": 3.35, "refractive_index_at_589_nm_by_polarisation": {"along a": 3.73, "along b": 3.78, "along c": 2.52}, "birefringence_at_long_wavelengths": 0.202, "birefringence_at_589_nm": 1.261, "abbe_number": null, "onset_of_direct_absorption_at_1_per_μm_eV": 1.45, "onset_above_band_gap_eV": 0.45, "onset_of_direct_absorption_at_10_per_μm_eV": 1.76, "direct_absorption_at_589_nm_per_μm": 18, "efficiency_of_an_ideal_solar_cell_0.5_μm_thick_by_direct_absorption_percent": 23.0}, "structure": {"cell": {"a": 3.839, "b": 14.69, "c": 4.066}, "sites": [["Si", "4a", 0, 0.0414, 0], ["Te", "4a", 0, 0.3496, 0.3936]], "relaxed_in": "r²SCAN+rVV10", "starting_structure": "a calculated one from the Alexandria database"}, "ground_state": {"method": "r²SCAN+rVV10", "program": "dft", "energy_above_hull_meV_per_atom": 58, "magnetic_order": "none"}, "notes_on_the_results": {"notes": ["Every transition is moved up by 0.35 eV, which makes the least direct gap 1.08 eV, as in HSE06. The band gap in HSE06 is 0.99 eV, and without phonons nothing is absorbed between the two.", "The transition across r²SCAN+rVV10's least direct gap, at the zone-boundary point k = (0.5, 0.5, 0), is weak: its Kane energy 2|p|²/m is 0.31 eV, as a mean over polarisations (0.00 along a, 0.00 along b and 0.94 along c). The first transition at that point whose mean Kane energy is 1 eV or more lies 2.47 eV higher.", "Direct absorption that is under 1 per μm, but can still matter in a thick piece, begins at the least direct gap of 1.08 eV.", "Some polarisation reaches 1 per μm at 1.09 eV, and at 1.53 eV all of them do, a spread of 0.43 eV. By axis, it is first reached at 1.53 eV along a, 1.49 eV along b and 1.09 eV along c. In between, the strongest absorption falls back to 0.66 per μm, at 1.38 eV.", "Up to 8 eV, the mean ε₂, smoothed, has peaks of 7.7 at 1.9 eV and 17 at 5.1 eV.", "Light of 589 nm lies above the direct gap, so the index there is the real part of a complex one, which we haven't tested and which can change fast with the wavelength. The mean index doesn't rise from 656 nm to 486, where it is 3.79 and 3.39, so it has no Abbe number.", "The mean indices, the absorption, its onsets and the efficiency are from n and k averaged over the three principal polarisations, whose permittivities are the eigenvalues of the complex tensor. The electronic permittivity is the mean of those eigenvalues in the static limit, and so needn't be the mean index squared. At 589 nm the three polarisations have indices of 2.52, 3.73 and 3.78, and coefficients 4πk/λ of 43, 3.6 and 7.3 per μm. Where the polarisations differ much, a real film or powder can be far from their mean, depending on its grains' size and orientation.", "Sunlight (AM1.5G) offers 48.6 mA/cm² above the band gap of 0.99 eV, of which a film 500 nm thick on a mirror, with no reflection at its front, absorbs 35.9 by direct transitions. With only the radiative loss of a perfect absorber with that gap, a film's efficiency would be 23.0%.", "Spin–orbit coupling, which is left out, narrows the band gap by 0.07 eV, but hardly changes the least direct one.", "The onsets share the error of HSE06's gap. In our tests on 27 semiconductors to which it gave under 1 eV, HSE06 missed the measured gap by 0.2 eV on average.", "The remaining notes are on the crystal's structure and ground state.", "The crystal's relaxation began in space group P2_1 with 4 atoms in the primitive cell, and ended within 0.03 Å of the higher symmetry of space group Cmc2_1."]}, "run_times": {"this_property": ["HSE06 single point with band energies (4 atoms, 189 k-points, bands at 7 k-points): 17 s on 16 vCPUs (AMD EPYC).", "r²SCAN+rVV10 single point with independent-particle optics, 2 runs (4 atoms, 280 k-points): 13 s (1 k-point for the optics, 8 empty bands) and 3.3 min (22 empty bands) on 4 vCPUs (Intel Xeon).", "Together these used 18 vCPU-minutes."]}}